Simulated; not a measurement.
{"formula": "PbAcCu2F8", "space_group": "I-4", "property": "magnetic ground state among collinear orders", "method": {"name": "r²SCAN+U (U = 3 eV on Cu)", "program": "dft", "known_error": "It can choose the wrong order, or give one to a crystal that really has none, and on three antiferromagnets of divalent Cu in our tests, r²SCAN with a U made the strongest coupling 1.3 to 1.9 times the measured one."}, "notes": ["The moments are spins alone, and a site's is that within a sphere whose radius is about 0.4 of its atom's shortest bond.", "A label such as Cu1 counts that element's sites, in the structure's order.", "The values with spin–orbit coupling rest on a further run, with no atom moved and the spins started along c. All the others leave it out."], "caution": "Some of these results are doubtful; see the notes after them.", "values": {"magnetic_order": "ferromagnetic", "kind_of_order_is_decided_in_this_method": false, "net_moment_μB_per_formula_unit": 1.0, "magnetisation_T": 0.062, "site_moments_μB": {"Cu1": 0.39, "Cu2": 0.46}, "spin_polarisation_at_fermi_level_percent": -100, "whole_band_gap_of_the_insulating_spin_eV": 4.91, "with_spin_orbit": {"sizes_of_spin_moments_μB": {"Cu": 0.42}, "net_spin_moment_μB_per_formula_unit": 0.99}, "without_it_on_the_same_k_points": {"sizes_of_spin_moments_μB": {"Cu": 0.43}, "net_spin_moment_μB_per_formula_unit": 1.0}, "list_of_orders": [{"order": "parallel spins", "energy_meV_per_magnetic_atom": 0}, {"order": "spins opposed in 3/4 of the Cu1–Cu2 pairs at 4.07 Å, half of the Cu1–Cu1 pairs at 5.68 Å and half of the Cu2–Cu2 pairs at 5.68 Å", "energy_meV_per_magnetic_atom": 1.9}, {"order": "spins opposed in half of the Cu1–Cu2 pairs at 4.07 Å, all of the Cu1–Cu1 pairs at 5.68 Å and all of the Cu2–Cu2 pairs at 5.68 Å", "energy_meV_per_magnetic_atom": 3.0}, {"order": "spins opposed in all of the Cu1–Cu2 pairs at 4.07 Å, none of the Cu1–Cu1 pairs at 5.68 Å and none of the Cu2–Cu2 pairs at 5.68 Å", "energy_meV_per_magnetic_atom": 3.9}]}, "structure": {"cell": {"a": 5.678, "c": 11.64}, "sites": [["Pb", "2a", 0, 0, 0], ["Cu", "2b", 0, 0, 0.5], ["Cu", "2c", 0, 0.5, 0.25], ["Ac", "2d", 0, 0.5, 0.75], ["F", "8g", 0.1485, 0.2805, 0.5745], ["F", "8g", 0.148, 0.7818, 0.181]], "relaxed_in": "r²SCAN+U (U = 3 eV on Cu)", "starting_structure": "a calculated one from the Alexandria database"}, "ground_state": {"method": "r²SCAN+U", "program": "dft", "energy_above_hull_meV_per_atom": 121}, "notes_on_the_results": {"notes": ["By their coarse meshes of k-points, the list's energies can be several meV off.", "The polarisation is averaged over about 0.1 eV, and is negative since it favours the minority spin.", "The lowest calculated mixture of competing phases rests on the fitted energy of Cu, with which that metal's compounds are usually off by 0.1 eV for each of its atoms, and seldom by over 0.3. Alloys and other metal-rich compounds of Cu are left out in r²SCAN+U, and one of them might lower the mixture.", "The magnetic order is undecided, since the lowest states are too close to rank with confidence. One of them has opposed spins and no net moment, and the values are for another.", "This is the lowest state found from 12 collinear starts. The list's distances and energies, per Cu, are from rougher runs with fewer k-points, on the structure relaxed from parallel spins. With the full k-points, and relaxed only where that promised a gain, the best other state lies 1.9 meV per Cu higher. The list leaves out further states, from +3.4 up.", "The Cu ions lie on a symmetry axis and, by a rough count from the net moment, may have their d level partly filled. Uniform strains that split it led to no clearly lower state, but no run started from a Jahn–Teller distortion that alternates from ion to ion. So r²SCAN+U could have missed a gap that needs such a distortion, or an order of the orbitals or charges.", "The electrons with a U may settle in several states, and this is the lowest that a search found in this cell.", "The ground state's Fermi level lies less than 0.1 eV above a gap of about 1.7 eV, with 1 electron between them for every 12 atoms, and less than 0.1 eV below a gap of about 2.9 eV, with 1 hole between them for every 12 atoms. It is a half-metal, with its gap in the majority spin.", "The crystal comes out as a metal with its U, which suits insulators: a U favours moments, and an order of charges or orbitals that would open a gap can be missed."]}}